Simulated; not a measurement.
{"formula": "CoRu", "space_group": "Pmma", "property": "magnetic moments under pressure", "method": {"name": "r²SCAN, from cells of slightly less and more volume with the shape and atoms relaxed, at 0 K", "program": "dft", "known_error": "In our tests of r²SCAN on three strongly magnetic metals, the net moment's fall with pressure was within 12% of the measured one in two of them, but three times too small in YFe₂, and in 29 crystals whose d ln m/d ln V was 1 or more, another meta-GGA found no magnetic order in half, and typically differed by a factor of two in the rest."}, "notes": ["The remaining notes are on the crystal's structure and ground state.", "r²SCAN puts the magnetic metals Cr, Fe and Co too low in energy beside many of their compounds, so one that has been made can seem unstable, most of all where that element is among its competing phases.", "r²SCAN can give a metal moments that are too large, or that the real one lacks, and can choose the wrong order."], "structure": {"cell": {"a": 4.134, "b": 2.654, "c": 4.422}, "sites": [["Co", "2e", 0.25, 0, 0.1644], ["Ru", "2f", 0.25, 0.5, 0.6747]], "relaxed_in": "r²SCAN", "starting_structure": "an ordered model of a disordered alloy, made by putting other elements into a structure from the Materials Project or the Crystallography Open Database and relaxing it with the learned potential PET-OMat"}, "values": {"log_moment_slope_with_log_volume": 2.53, "hydrostatic_bulk_modulus_GPa": 249}, "ground_state": {"method": "r²SCAN", "program": "dft", "energy_above_hull_meV_per_atom": 183, "magnetic_order": "antiferromagnetic"}, "notes_on_the_results": {"notes": ["With 2% less and more volume (steps of 0.02 in ln V), and the shape and atoms relaxed, in the same magnetic order, the pressure changes by +5.23 and −4.73 GPa, which is a bulk modulus of 249 GPa. Each 1% of volume changes a by 0.30%, b by 0.38% and c by 0.32%.", "The integral of the spin density's size, which is 1.07 μB per atom, changes by −5.05% when squeezed and by +5.07% when stretched, so d ln m/d ln V is 2.53."]}, "run_times": {"this_property": ["r²SCAN relaxation in a fixed cell, 6 runs (8 atoms, 936 k-points, spin-polarised): from 14 s (2 steps) to 19 s (3 steps) on 16 vCPUs (AMD EPYC), summing to 1.7 min."]}}